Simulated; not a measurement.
{"formula": "KBaHgAs", "space_group": "F-43m", "property": "effective masses", "method": {"name": "r²SCAN+rVV10 without spin–orbit coupling or phonons, as the bare bands' conductivity masses, averaged over each edge's carriers at 300 K", "program": "The DFT code and BoltzTraP2 26.3.1", "known_error": "In our tests against HSE06 with spin–orbit coupling, r²SCAN's mean masses were 8% off for the electrons of 12 semiconductors and 13% off for the holes of nine, which were mostly too light."}, "notes": ["The distance to the next band is the least at one k-point, among the states within 0.1 eV of the edge.", "Spin–orbit coupling on its heavy atoms can change the masses markedly.", "Coordinates of k are in the reciprocal axes of the conventional cell.", "The remaining notes are on the crystal's structure and ground state.", "Without spin–orbit coupling, a narrow gap in r²SCAN+rVV10 of a compound of Sb, Te, Hg or Tl can be too wide as well as too narrow."], "structure": {"cell": {"a": 7.945}, "sites": [["K", "4a", 0, 0, 0], ["Ba", "4b", 0.5, 0.5, 0.5], ["Hg", "4c", 0.25, 0.25, 0.25], ["As", "4d", 0.75, 0.75, 0.75]], "relaxed_in": "r²SCAN+rVV10", "starting_structure": "a calculated one from the Alexandria database"}, "values": {"electron_mass_mₑ": 0.21, "electron_density_of_states_mass_mₑ": 1.2, "effective_density_of_conduction_states_at_300_K_per_cm3": 3.2e+19, "conduction_bottom_at": "near k = (0.44, 0, 0)", "distance_to_the_next_conduction_band_eV": 1.3, "hole_mass_mₑ": 0.45, "hole_density_of_states_mass_mₑ": 2.1, "effective_density_of_valence_states_at_300_K_per_cm3": 7.8e+19, "valence_top_at": "L", "distance_to_the_next_valence_band_eV": 0.56}, "ground_state": {"method": "r²SCAN+rVV10", "program": "dft", "energy_above_hull_meV_per_atom": 40, "magnetic_order": "none"}, "run_times": {"this_property": ["r²SCAN+rVV10 single point with band energies, 7 runs (4 atoms, 4×4×4 k-mesh): from 8 s (bands at 1 k-point) to 34 s (bands at 320 k-points) on 4 vCPUs (Intel Xeon), summing to 2.2 min.", "BoltzTraP2, band interpolation and Boltzmann transport (4 atoms, 2 bands, 607 irreducible k-points): 16 s on 4 vCPUs (Intel Xeon).", "Together these used 9.7 vCPU-minutes."]}}